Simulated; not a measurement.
{"material": "amorphous Ti₀.₈Y₀.₂O₁.₉ on InGaP₂", "family": "amorphous insulators on silicon, germanium and other cubic channels", "design": {"channel": "InGaP2", "host": "Ti", "guest": "Y", "share": 0.2, "nitrogen": 0}, "what": "one cell of amorphous Ti₀.₈Y₀.₂O₁.₉", "formula": "Ti32Y8O76", "method": "Quenched from the melt with the learned potential PET-MAD, which also gave the vibrations, and relaxed with its cell in r²SCAN (our DFT code). The gap with vibrations is from one snapshot, so its difference from the gap at rest is noisy. A gap is at Γ. It passes over one filled level for every 20 anions, and up to as many empty ones that are spread over fewer than ten atoms. The number of empty levels that are passed over is 2 in r²SCAN, 2 in HSE06, and in dielectric-dependent PBE0 2 at rest and 1 in the snapshot. So those four gaps may not all end on the same level. With 1 empty level passed over in each, and the same filled ones, the gaps would be 3.33, 4.56, 5.10 and 4.77 eV. Our DFT code is version 0.2.0, and VASP is version 6.6.1, in our patched build r10. PET-MAD gives forces in two ways, as the gradient of its energy and by a quicker direct prediction, which needn't agree with it. This cell was quenched with the gradient, and the glasses in the method's own check against measurements with the direct forces. The optical permittivity is from r²SCAN in VASP.", "check_against_measurements": {"summary": "This method failed its check, against internal photoemission from one group on 12 channels and photoemission from seven groups on silicon. Between channels, a change in the insulator's conduction edge over the channel's valence edge was 0.68 eV off (root mean square), where 0.5 was allowed and predicting no change gives 0.70. A change of insulator was 0.69 eV off for electrons, against 0.64, and 0.87 for holes, against 0.92. Without silica, both were about twice as far off as predicting no change. Against internal photoemission, the conduction edges of insulators other than silica lay 0.5 eV too low on silicon, on average, and 0.5 eV too high on germanium. Barriers for holes were 0.7 eV too high on average, and Al₂O₃'s and HfO₂'s on silicon 0.9 to 2.3 eV too high. Nine of the alloy channels weren't compared, SiGe among them. The channel's gap, which the barrier for electrons subtracts, is unchecked, as are the density, the permittivity and the bonds.", "properties": {}}, "caveats": ["By our own rule, a cell is partly crystallised if its cations' strongest Bragg peak is over half a perfect crystal's. Glassy ones have 0.15 to 0.4 of it, and some lie between.", "The hybrid's gaps of these glasses can miss those of real films by about 2 eV either way. Silica's is 9.9 eV against a measured 8.9 (Afanas'ev and Stesmans, 2000)."], "quench_ps": 13.8, "partly_crystallised": false, "density_g_cm3": 3.588, "optical_permittivity_zz": 4.413, "gap_ev": {"r2scan": 3.48, "hse06": 4.689, "dielectric_dependent_pbe0": 5.231, "dielectric_dependent_pbe0_with_vibrations": 4.77}, "cations": {"Ti": {"anions_around": 5.0, "median_bond_angstrom": 1.901}, "Y": {"anions_around": 6.625, "median_bond_angstrom": 2.301}}, "largest_force_left_ev_angstrom": 0.051, "structure_from_learned_potential": {"lattice_angstrom": [[11.698, 0.0, 0.0], [0.0, 11.698, 0.0], [0.0, 0.0, 11.698]], "sites_fractional": [["O", 0.9637, 0.0977, 0.3341], ["Y", 0.2509, 0.8966, 0.0744], ["O", 0.7232, 0.1114, 0.3316], ["Ti", 0.0468, 0.6993, 0.7213], ["Ti", 0.2639, 0.6385, 0.2491], ["O", 0.2444, 0.1076, 0.4091], ["O", 0.0382, 0.7421, 0.8729], ["Ti", 0.4164, 0.3759, 0.9595], ["Ti", 0.4064, 0.1878, 0.4065], ["O", 0.3052, 0.2869, 0.5049], ["O", 0.7565, 0.21, 0.8868], ["O", 0.0902, 0.9891, 0.1651], ["O", 0.4405, 0.4342, 0.63], ["O", 0.4956, 0.407, 0.0981], ["Ti", 0.5378, 0.0183, 0.0215], ["O", 0.0506, 0.5322, 0.7705], ["O", 0.4861, 0.8821, 0.7592], ["Ti", 0.7606, 0.8161, 0.0062], ["O", 0.0976, 0.2886, 0.2121], ["O", 0.6176, 0.3146, 0.2507], ["O", 0.595, 0.1549, 0.0985], ["Y", 0.208, 0.3853, 0.3557], ["O", 0.749, 0.716, 0.8947], ["Ti", 0.5985, 0.7971, 0.8024], ["O", 0.6046, 0.6874, 0.3176], ["O", 0.8495, 0.2781, 0.1866], ["Ti", 0.3435, 0.2913, 0.6713], ["Ti", 0.5414, 0.4361, 0.4989], ["O", 0.3031, 0.5632, 0.7622], ["Ti", 0.7442, 0.7441, 0.3037], ["O", 0.0781, 0.0433, 0.5393], ["Ti", 0.9806, 0.0179, 0.0643], ["Ti", 0.945, 0.789, 0.4799], ["O", 0.8683, 0.1347, 0.5952], ["O", 0.5598, 0.3751, 0.8781], ["Ti", 0.9481, 0.0173, 0.6274], ["O", 0.3572, 0.7728, 0.9847], ["O", 0.349, 0.5151, 0.9659], ["O", 0.6881, 0.7942, 0.6692], ["O", 0.9354, 0.0398, 0.7903], ["Y", 0.6766, 0.5315, 0.9116], ["O", 0.928, 0.6958, 0.6198], ["Y", 0.1259, 0.9659, 0.3476], ["O", 0.0805, 0.2724, 0.4462], ["Ti", 0.8408, 0.9988, 0.3039], ["O", 0.3431, 0.7307, 0.3733], ["Ti", 0.9793, 0.2578, 0.3234], ["Ti", 0.4467, 0.9739, 0.2935], ["O", 0.332, 0.3387, 0.8245], ["O", 0.1679, 0.6769, 0.6341], ["O", 0.0384, 0.8695, 0.701], ["O", 0.5408, 0.645, 0.7965], ["Ti", 0.4195, 0.6437, 0.0247], ["Ti", 0.7059, 0.2031, 0.2039], ["O", 0.4034, 0.6219, 0.1802], ["O", 0.9715, 0.1558, 0.9974], ["O", 0.6302, 0.8912, 0.9529], ["O", 0.8383, 0.018, 0.1534], ["O", 0.6818, 0.2821, 0.6822], ["Ti", 0.9003, 0.1823, 0.8582], ["O", 0.53, 0.2763, 0.4682], ["O", 0.5408, 0.826, 0.4816], ["O", 0.566, 0.6024, 0.5655], ["O", 0.9777, 0.4789, 0.0838], ["O", 0.7748, 0.7556, 0.1512], ["O", 0.2057, 0.4929, 0.1898], ["O", 0.1853, 0.3657, 0.6797], ["O", 0.5314, 0.9393, 0.1669], ["O", 0.7729, 0.519, 0.2847], ["Ti", 0.8477, 0.4449, 0.4186], ["Ti", 0.1127, 0.406, 0.098], ["Ti", 0.431, 0.5865, 0.6861], ["O", 0.1904, 0.7432, 0.1787], ["O", 0.4371, 0.1255, 0.2533], ["O", 0.7207, 0.8883, 0.3647], ["O", 0.4707, 0.207, 0.7132], ["O", 0.7379, 0.4643, 0.0716], ["O", 0.1109, 0.9616, 0.9506], ["Ti", 0.012, 0.893, 0.8561], ["Ti", 0.9347, 0.4432, 0.7157], ["Ti", 0.6142, 0.2399, 0.8071], ["Y", 0.5891, 0.5226, 0.208], ["O", 0.3717, 0.6796, 0.5728], ["O", 0.6989, 0.4481, 0.4968], ["O", 0.1984, 0.5709, 0.4021], ["O", 0.5744, 0.6285, 0.0356], ["O", 0.8284, 0.686, 0.4323], ["O", 0.9383, 0.8701, 0.3371], ["O", 0.5605, 0.0966, 0.8766], ["O", 0.3894, 0.0073, 0.9818], ["O", 0.264, 0.1433, 0.6694], ["O", 0.4578, 0.0456, 0.4402], ["O", 0.1086, 0.7997, 0.455], ["Ti", 0.4602, 0.2665, 0.1682], ["Ti", 0.6776, 0.8933, 0.5357], ["Ti", 0.4859, 0.6887, 0.445], ["Y", 0.7531, 0.6108, 0.6089], ["O", 0.8589, 0.9057, 0.5456], ["O", 0.9681, 0.4314, 0.3162], ["O", 0.8018, 0.5103, 0.7636], ["O", 0.4814, 0.5134, 0.3827], ["O", 0.151, 0.3901, 0.9512], ["O", 0.3673, 0.3135, 0.2881], ["O", 0.9537, 0.303, 0.776], ["Ti", 0.2264, 0.6926, 0.4927], ["Ti", 0.2015, 0.4462, 0.8069], ["O", 0.3709, 0.2485, 0.0418], ["O", 0.911, 0.4756, 0.5624], ["Ti", 0.1774, 0.1679, 0.5327], ["Y", 0.7067, 0.1997, 0.5188], ["Ti", 0.8539, 0.4387, 0.1671], ["Y", 0.4047, 0.0481, 0.7899], ["O", 0.8425, 0.2912, 0.4156], ["O", 0.3032, 0.9366, 0.2572], ["O", 0.8937, 0.9017, 0.974], ["O", 0.6506, 0.0271, 0.5801]]}, "structure_after_r2scan": {"lattice_angstrom": [[11.515, 0.039, -0.044], [0.039, 11.827, 0.149], [-0.044, 0.149, 11.755]], "sites_fractional": [["O", 0.9676, 0.0953, 0.3333], ["Y", 0.2569, 0.8967, 0.0793], ["O", 0.723, 0.1124, 0.3293], ["Ti", 0.0436, 0.6992, 0.723], ["Ti", 0.2604, 0.6377, 0.2502], ["O", 0.2525, 0.1017, 0.4141], ["O", 0.0302, 0.7372, 0.8757], ["Ti", 0.4194, 0.3788, 0.9585], ["Ti", 0.4066, 0.1915, 0.4044], ["O", 0.3025, 0.2844, 0.5059], ["O", 0.7607, 0.2091, 0.891], ["O", 0.0952, 0.9885, 0.1658], ["O", 0.4391, 0.4358, 0.6285], ["O", 0.4952, 0.4098, 0.0975], ["Ti", 0.5421, 0.0215, 0.0218], ["O", 0.0497, 0.5329, 0.7722], ["O", 0.4872, 0.8845, 0.7596], ["Ti", 0.7589, 0.814, 0.0048], ["O", 0.0982, 0.2888, 0.2134], ["O", 0.6133, 0.3132, 0.2518], ["O", 0.5942, 0.1596, 0.0972], ["Y", 0.2007, 0.3883, 0.3599], ["O", 0.7469, 0.7175, 0.8926], ["Ti", 0.6001, 0.7944, 0.7993], ["O", 0.6032, 0.6903, 0.3155], ["O", 0.8508, 0.2803, 0.1875], ["Ti", 0.3383, 0.2941, 0.6721], ["Ti", 0.5401, 0.4377, 0.4982], ["O", 0.3038, 0.5645, 0.7604], ["Ti", 0.7421, 0.7539, 0.3032], ["O", 0.0821, 0.0364, 0.5411], ["Ti", 0.9839, 0.014, 0.063], ["Ti", 0.9435, 0.789, 0.478], ["O", 0.8695, 0.1308, 0.5893], ["O", 0.5647, 0.3768, 0.877], ["Ti", 0.9484, 0.0137, 0.6275], ["O", 0.3517, 0.7726, 0.9827], ["O", 0.3451, 0.5155, 0.9627], ["O", 0.6865, 0.7902, 0.6644], ["O", 0.9369, 0.0382, 0.7888], ["Y", 0.6775, 0.5333, 0.911], ["O", 0.925, 0.697, 0.6191], ["Y", 0.1309, 0.9653, 0.3483], ["O", 0.0805, 0.2634, 0.4463], ["Ti", 0.8408, 0.0013, 0.302], ["O", 0.3382, 0.7262, 0.371], ["Ti", 0.9787, 0.2536, 0.3221], ["Ti", 0.4546, 0.9803, 0.2952], ["O", 0.3329, 0.3405, 0.8256], ["O", 0.1657, 0.6797, 0.6353], ["O", 0.0362, 0.8664, 0.7047], ["O", 0.5429, 0.6445, 0.7913], ["Ti", 0.4133, 0.6426, 0.0234], ["Ti", 0.7043, 0.2065, 0.2024], ["O", 0.401, 0.6217, 0.1788], ["O", 0.9791, 0.1508, 0.9946], ["O", 0.6295, 0.8914, 0.9537], ["O", 0.8408, 0.0198, 0.1522], ["O", 0.6873, 0.2729, 0.6815], ["Ti", 0.9043, 0.1786, 0.8567], ["O", 0.5284, 0.2814, 0.4687], ["O", 0.5355, 0.8284, 0.4754], ["O", 0.5656, 0.6032, 0.5612], ["O", 0.9793, 0.4821, 0.0883], ["O", 0.773, 0.7561, 0.1511], ["O", 0.204, 0.4938, 0.193], ["O", 0.1868, 0.3726, 0.6806], ["O", 0.538, 0.946, 0.1686], ["O", 0.7719, 0.5104, 0.2884], ["Ti", 0.8496, 0.4387, 0.4219], ["Ti", 0.1147, 0.4068, 0.0997], ["Ti", 0.4321, 0.5864, 0.683], ["O", 0.1867, 0.7444, 0.18], ["O", 0.4316, 0.1286, 0.2508], ["O", 0.715, 0.8936, 0.3627], ["O", 0.4705, 0.2107, 0.7172], ["O", 0.7363, 0.4681, 0.0746], ["O", 0.1128, 0.9517, 0.9531], ["Ti", 0.0105, 0.8873, 0.8594], ["Ti", 0.9362, 0.4416, 0.718], ["Ti", 0.6165, 0.2407, 0.8074], ["Y", 0.5876, 0.5268, 0.2072], ["O", 0.3707, 0.6809, 0.5704], ["O", 0.6995, 0.4481, 0.4996], ["O", 0.1923, 0.5701, 0.4045], ["O", 0.5708, 0.6293, 0.0317], ["O", 0.8256, 0.6888, 0.43], ["O", 0.9344, 0.8695, 0.3347], ["O", 0.5656, 0.0972, 0.877], ["O", 0.3918, 0.0084, 0.9815], ["O", 0.2622, 0.1456, 0.6738], ["O", 0.4765, 0.0559, 0.436], ["O", 0.1077, 0.7997, 0.4519], ["Ti", 0.4571, 0.2703, 0.1692], ["Ti", 0.6749, 0.8921, 0.5342], ["Ti", 0.4849, 0.6901, 0.4414], ["Y", 0.7535, 0.608, 0.6056], ["O", 0.8586, 0.9054, 0.5423], ["O", 0.9734, 0.4273, 0.3217], ["O", 0.8002, 0.5081, 0.7624], ["O", 0.4789, 0.5162, 0.381], ["O", 0.1492, 0.3914, 0.9527], ["O", 0.363, 0.3148, 0.2892], ["O", 0.9583, 0.301, 0.777], ["Ti", 0.2232, 0.6895, 0.4926], ["Ti", 0.204, 0.4486, 0.8104], ["O", 0.3695, 0.2538, 0.0411], ["O", 0.9141, 0.4743, 0.5643], ["Ti", 0.1797, 0.1615, 0.5327], ["Y", 0.7013, 0.1937, 0.5172], ["Ti", 0.854, 0.4395, 0.1707], ["Y", 0.4057, 0.0495, 0.7906], ["O", 0.8403, 0.2877, 0.4152], ["O", 0.3101, 0.9346, 0.2635], ["O", 0.8911, 0.9024, 0.9749], ["O", 0.6516, 0.0221, 0.5844]]}, "run_times": ["r²SCAN and HSE06 on the channel's crystal in our DFT code (8 atoms): 85 s on 16 vCPUs (Intel Xeon).", "melt and quench of the insulator on the channel with PET-MAD, 10 runs (245 atoms): 1,156 to 2,192 s each on 16 vCPUs (AMD EPYC).", "r²SCAN relaxation of the stack in our DFT code, 10 runs (245 atoms): 227 to 629 s each on 16 vCPUs (AMD EPYC, Intel Xeon).", "melt, quench and vibrations of the glass with PET-MAD, on its energy's gradient, 6 runs (116 atoms): 3,520 to 4,761 s each on 4 vCPUs (AMD EPYC).", "r²SCAN relaxation of the glass in our DFT code, 6 runs (116 atoms): 169 to 1,050 s each on 16 vCPUs (AMD EPYC, Intel Xeon).", "levels of the glass in our DFT code, once with HSE06 and twice with dielectric-dependent PBE0, 6 runs (116 atoms): 367 to 795 s each on 16 vCPUs (AMD EPYC, Intel Xeon)."]}